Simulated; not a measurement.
{"formula": "BaYFe2O5", "space_group": "P4/mmm", "property": "surface energy and band edges", "of": {"face": "(1 0 0)", "terminations": ["BaYO2, with Fe2O3 at 1.97 Å beneath it as cut", "Fe2O3, with BaYO2 at 1.96 Å beneath it as cut"]}, "method": {"name": "r²SCAN+U (U = 2.5 eV on Fe) on a slab", "program": "dft"}, "notes": ["The cut breaks 13.6 Ba–O (2.78 to 3.05 Å), 6.8 Fe–O (1.99 Å) and 6.8 Y–O (2.42 Å) bonds per nm², for the two new faces together.", "The slab's two sides differ, so its energy and stress are their means, and any pair of numbers is in the order of the terminations.", "With a U, the d or f electrons at a face may have several states, and no other was sought.", "The slab is bare and stoichiometric. A learned potential (PET-OMat) chose its cut.", "The remaining notes are on the crystal's structure and ground state.", "A measured crystal that otherwise matches it is reported with a distortion to a lower symmetry, which the calculated one lacks.", "In our tests on oxides, the gap in r²SCAN with a U missed measured ones by 0.5 eV on average, and was about as often too wide as too narrow.", "r²SCAN+U can choose the wrong magnetic order, or give one to a crystal that really has none."], "caution": "Some of these results are doubtful; see the notes after them.", "structure": {"cell": {"a": 3.931, "c": 7.463}, "sites": [["Ba", "1a", 0, 0, 0], ["Y", "1b", 0, 0, 0.5], ["Fe", "2h", 0.5, 0.5, 0.2726], ["O", "1c", 0.5, 0.5, 0], ["O", "4i", 0, 0.5, 0.312]], "relaxed_in": "r²SCAN+U (U = 2.5 eV on Fe)", "starting_structure": "a calculated one from the Materials Project", "slab": {"atoms": 90, "thickness_A": 19.7, "surface_cell": {"a": 7.86, "b": 8.43, "gamma": 117.8}}}, "values": {"mean_surface_energy_J_per_m2": null, "ionisation_energy_eV": null, "electron_affinity_eV": null}, "ground_state": {"method": "r²SCAN+U", "program": "dft", "energy_above_hull_meV_per_atom": 36, "magnetic_order": "antiferromagnetic"}, "notes_on_the_results": {"notes": ["Those differ slightly, which adds to the error of any difference between the runs, and can by itself fail a check.", "As cut, the slab has an electric field inside, from a polar cut or from charge that passes between its sides, and it wasn't relaxed. Another termination of this face needn't have one. Such a field tilts a slab's levels, and makes its energy depend on its thickness. So its figures are unreliable, and none is given as a value.", "The remaining notes are on the crystal's structure and ground state.", "Another structure of this formula, one from the Materials Project in space group Pmma, lies 17 meV per atom below the crystal.", "The lowest calculated mixture of competing phases rests on the fitted energy of Fe, with which that metal's compounds are usually off by 0.1 eV for each of its atoms, and seldom by over 0.3. Alloys and other metal-rich compounds of Fe are left out in r²SCAN+U, and one of them might lower the mixture."], "on_the_method": {"known_error": "None applies, since it gives no value."}}, "run_times": {"this_property": ["The learned potential PET-OMat, first guess at the structure, which DFT may not use (18 atoms): 9 s on 4 vCPUs (AMD EPYC).", "The learned potential PET-OMat, screening and relaxations of candidate slabs, 6 runs: from 61 s (at most 96 atoms, 1 face) to 5.7 min (at most 96 atoms, 9 faces) on 16 vCPUs (AMD EPYC), summing to 14 min.", "r²SCAN+U relaxation in a fixed cell, 6 runs (spin-polarised, cell with vacuum): from 2.4 min (72 atoms, 9 k-points, 7 steps) to 14 min (144 atoms, 6 k-points, 8 steps) on 16 vCPUs (AMD EPYC), summing to 45 min.", "r²SCAN+U single point, 19 runs (spin-polarised): from 26 s (18 atoms, 192 k-points) to 41 min (108 atoms, 49 k-points, cell with vacuum) on 16 vCPUs, summing to 2.1 h.", "r²SCAN+U single point, 3 runs (18 atoms, spin-polarised): from 28 s (72 k-points) to 36 s (81 k-points) on 4 vCPUs (AMD EPYC), summing to 96 s.", "r²SCAN+U single point (144 atoms, 28 k-points, spin-polarised, cell with vacuum): 17 min on 32 vCPUs (AMD EPYC).", "r²SCAN+U single point with band energies, 3 runs (spin-polarised, cell with vacuum): from 5.7 min (108 atoms, 16 k-points, bands at 15 k-points) to 19 min (144 atoms, 12 k-points, bands at 14 k-points) on 16 vCPUs (AMD EPYC), summing to 35 min.", "r²SCAN+U single point with band energies (18 atoms, 32 k-points, bands at 1 k-point, spin-polarised): 19 s on 4 vCPUs (AMD EPYC).", "HSE06 single point with band energies (18 atoms, 32 k-points, bands at 4 k-points, spin-polarised): 42 s on 16 vCPUs (AMD EPYC).", "HSE06 single point, 3 runs (spin-polarised, cell with vacuum): from 12 min (90 atoms, 3 k-points) to 28 min (90 atoms, 6 k-points) on 16 vCPUs (AMD EPYC), summing to 63 min.", "r²SCAN+U single point (90 atoms, 9 k-points, spin-polarised, cell with vacuum): 20 min on 16 vCPUs (AMD EPYC).", "Together these used 90 vCPU-hours.", "These runs were for 5 cuts of its faces together."]}}